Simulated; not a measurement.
{"formula": "Sc3HfAg2", "space_group": "P4/mmm", "property": "plasma frequency and Fermi velocity", "method": {"name": "r²SCAN", "program": "The DFT code and BoltzTraP2 26.3.1", "known_error": "In our tests on 28 metals, its plasma frequencies missed the measured ones by 13% in the median and were mostly too high, most of all in the magnets Fe and FeSn, at 1.7 and 2.6 times the measured."}, "notes": ["BoltzTraP2 interpolated the bands from 1350 irreducible k-points. The sums over the Fermi surface are at 300 K, without spin–orbit coupling. The plasma frequency is Drude's, unscreened. All electrons are taken to have one mean free path λ, which isn't calculated. Correlations that make electrons heavier are left out.", "These are the figures of the magnetic order that is given, and can change much with that order."], "caution": "The crystal's structure or ground state is in some doubt; see the notes after the results.", "structure": {"cell": {"a": 3.308, "c": 11.51}, "sites": [["Sc", "1a", 0, 0, 0], ["Sc", "2g", 0, 0, 0.3132], ["Hf", "1d", 0.5, 0.5, 0.5], ["Ag", "2h", 0.5, 0.5, 0.1554]], "relaxed_in": "r²SCAN", "starting_structure": "a calculated one from the Alexandria database"}, "values": {"plasma_frequency_eV": 3.11, "rms_fermi_velocity_1e5_m_per_s": 2.92, "resistivity_times_mean_free_path_1e-16_ohm_m2": 16.8, "lowest_plasma_frequency_eV": 2.17, "highest_plasma_frequency_eV": 3.48, "resistivity_times_mean_free_path_along_best_axis_1e-16_ohm_m2": 14.0, "resistivity_times_mean_free_path_along_worst_axis_1e-16_ohm_m2": 27.8}, "ground_state": {"method": "r²SCAN", "program": "dft", "energy_above_hull_meV_per_atom": 38, "magnetic_order": "antiferromagnetic", "kind_of_order_is_decided_in_this_method": false}, "notes_on_the_results": {"notes": ["The plasma frequency is 3.48 eV in the ab plane and 2.17 along c, with a root mean square of 3.11. On their own k-mesh, these sums have 0.91 states per eV and atom at the Fermi level.", "The resistivity times λ is 14.0 × 10⁻¹⁶ Ω m² in the ab plane and 27.8 along c, with a harmonic mean of 16.8.", "The remaining notes are on the crystal's structure and ground state.", "The magnetic order is undecided, since the lowest states are too close to rank with confidence. DFT often gives a metal weak moments that the real one lacks, so this one's may not be real.", "Spin–orbit coupling takes the ground state's largest spin moment from 0.22 to 0.15 μB."]}, "run_times": {"this_property": ["r²SCAN single point with band energies, 10 runs (12 atoms, 384 k-points, spin-polarised): from 33 s (bands at 40 k-points) to 89 s (bands at 320 k-points) on 16 vCPUs (AMD EPYC), summing to 11 min.", "BoltzTraP2, band interpolation and Boltzmann transport, 5 runs (12 atoms, 20 bands): from 5 s (40 irreducible k-points) to 24 s (1,350 irreducible k-points) on 4 vCPUs (AMD EPYC), summing to 49 s.", "Together these used 2.9 vCPU-hours."]}}